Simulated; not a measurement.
{"formula": "Y3Au2", "space_group": "P4/mbm", "property": "phonon-limited electrical resistivity", "method": {"name": "An attempt at harmonic phonons and their coupling to the electrons by linear response in r²SCAN, without spin–orbit coupling, and then at the Boltzmann equation, whose result our own script scales to the converged plasma energy", "program": "dft", "known_error": "In our tests, several metals that have been made had an imaginary phonon in PBEsol, and of the 48 that didn't, three had one in r²SCAN."}, "notes": ["The DFT code relaxed the crystal again in r²SCAN, where its volume is the same. Linear response gave its harmonic phonons and their coupling to the electrons, on a mesh that stands for a supercell 11 Å wide. The electrons' smearing of 0.4 eV, with which the phonons were calculated, can hide a weak charge-density wave. For the sums over the Fermi surface, the phonons and their coupling were interpolated onto a much denser mesh.", "Spin fluctuations are left out, and if they are strong here they would add to the resistivity. Spin–orbit coupling is left out, which may matter with Au."], "caution": "Some of these results are doubtful; see the notes after them.", "structure": {"cell": {"a": 8.124, "c": 3.829}, "sites": [["Y", "2a", 0, 0, 0], ["Y", "4h", 0.1614, 0.6614, 0.5], ["Au", "4g", 0.3657, 0.8657, 0]], "relaxed_in": "r²SCAN", "starting_structure": "a measured one from the Crystallography Open Database"}, "values": {"resistivity_300K_microohm_cm": null}, "ground_state": {"method": "r²SCAN", "program": "dft", "energy_above_hull_meV_per_atom": 48, "magnetic_order": "none"}, "notes_on_the_results": {"notes": ["No value is given. In r²SCAN it has an imaginary harmonic phonon, of 3.8i meV at q = (0.5, 0.5, 0) in the reciprocal axes of the cell that is given. The crystal may distort, or be held by its atoms' own motion, or the functional may be wrong. A mode this small can also come from too few k-points. Over the two modes of that frequency, Y has 94% of the atoms' mean square displacement. That displacement is 100% in the plane of a and b. Of the mean square motion between Y and its nearest neighbours (Au), 28% is along the bonds and the rest across them. There were 2 runs, in which the phonons' mesh, the k-points and the Fermi surface's mesh stood for supercells of the following widths. At 11, 33 and 89 Å, some phonons came out imaginary between the calculated wavevectors, and λ was 0.63. At 14, 28 and 110 Å, a calculated phonon was imaginary, at 3.8i meV. The last run that gave numbers is the one at 11, 33 and 89 Å.", "The run's numbers follow all the same. They may be far off.", "By the Boltzmann equation, phonons give a perfect crystal 175 μΩ cm at 300 K, as the inverse of its mean conductivity. It is 221 in the plane of a and b, and 124 along c.", "Carriers, in r²SCAN: a plasma energy of 2.13 eV, 0.96 states per eV per atom at the Fermi level, and a root mean square speed of 0.21 × 10⁶ m/s. The plasma energy is a root mean square over directions. It is 1.94 in the plane of a and b, and 2.46 along c. The density of states is averaged over much less than 0.1 eV, and a mean over that range differs from it.", "Scattering: λ = 0.63, and λ_tr = 0.63 with each collision counted by how much it turns the current. Half of λ_tr comes from phonons under 8.8 meV. The lifetime, by Drude's formula, is 6.16 fs.", "In μΩ cm, the resistivity is 1207 λ_tr over the square of the plasma energy in eV, times 0.99 for how fully 300 K excites the phonons, and times 1.06 for the rest: the current favours the states that scatter least, and the bands change within kT of the Fermi level. With only the temperature and the phonons' excitation changed, as in Ziman's formula, it rises by 0.342% per K at 300 K, and falls to 37.8 μΩ cm at 77 K, where that formula errs high. Half of the resistivity at 77 K comes from phonons under 7.9 meV.", "The mean free path, weighted by the current, is 1.60 nm. That is so short that a real crystal's resistivity would begin to saturate, below this value. A square wire 8 nm wide along c, the best of three directions at right angles, would have 138 μΩ cm, if its walls scatter every electron diffusely. Wires in other directions may differ: in our two tests on cubic metals, they gave up to 7% more in NiAl, and about twice as much in ReO₃.", "By Drude's formula, the resistivity is scaled from the plasma energy on the Fermi surface's mesh to the converged one. The mean free path isn't scaled, and its change with the mesh isn't given. With an eighth of the points on the mesh for the Fermi surface, the resistivity comes out within 1%, and the wire's differs by under 1%. The full mesh's density of states is within 3% of the converged one. These numbers are from the run at 11, 33 and 89 Å. At q = (0.5, 0, 0), q = (0.5, 0, 0.5), q = (0.5, 0.5, 0) and q = (0.5, 0.5, 0.5) in the reciprocal axes of the cell that is given, where a distortion would double the primitive cell, the phonons are merely interpolated, so an instability there could be missed. The usual correction of the interpolated phonons, from a finer mesh of k-points, couldn't be had, so they are interpolated plainly, which can put λ a fifth or more off."]}, "run_times": {"this_property": ["r²SCAN single point, 2 runs (10 atoms): 7 s (32 k-points) and 15 s (350 k-points) on 4 vCPUs (AMD EPYC).", "r²SCAN relaxation (10 atoms, 160 k-points, 3 steps): 8 s on 16 vCPUs (AMD EPYC).", "r²SCAN DFPT electron–phonon coupling with its ground state, Boltzmann resistivity and Eliashberg equations (10 atoms, 108 k-points, 4-point q-mesh, 2,048-point fine k- and q-mesh): 41 min on 60 vCPUs (Intel Xeon).", "r²SCAN DFPT electron–phonon coupling with its ground state, Boltzmann resistivity and Eliashberg equations, stopped early after an imaginary phonon (10 atoms, 64 k-points, 8-point q-mesh): 79 s on 60 vCPUs (Intel Xeon).", "Together these used 42 vCPU-hours."]}}